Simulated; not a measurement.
{"formula": "Ni4Pt", "space_group": "Imma", "property": "band gap", "method": {"name": "HSE06, without phonons or spin–orbit coupling", "program": "dft", "known_error": "In our tests HSE06 closed several narrow gaps, of up to 0.3 eV, and an optical one of 0.75 eV. A zero can also be false where the real crystal has a lower symmetry."}, "notes": ["The remaining notes are on the crystal's structure and ground state.", "Another structure of this formula, one from Alexandria in space group I4/m, lies 68 meV per atom below the crystal.", "r²SCAN can give a metal moments that are too large, or that the real one lacks, and can choose the wrong order."], "structure": {"cell": {"a": 3.865, "b": 5.01, "c": 12.053}, "sites": [["Ni", "4a", 0, 0, 0], ["Ni", "4e", 0, 0.25, 0.3895], ["Ni", "8h", 0, 0.0092, 0.1974], ["Pt", "4e", 0, 0.25, 0.6031]], "relaxed_in": "r²SCAN", "starting_structure": "a calculated one from the Alexandria database"}, "values": {"band_gap_eV": 0.0}, "ground_state": {"method": "r²SCAN", "program": "dft", "energy_above_hull_meV_per_atom": 73, "band_gap_eV": 0.0, "band_gap_with_spin_orbit_eV": 0.0, "magnetic_order": "ferromagnetic"}, "notes_on_the_results": {"notes": ["Neither spin has a gap at the Fermi level in HSE06.", "HSE06's result is from a start with a U on the d or f orbitals (but none in the result), which ends 54 meV per atom below the usual start, with no atom moved."]}, "run_times": {"this_property": ["HSE06 single point with band energies, 2 runs (10 atoms, 144 k-points, bands at 13 k-points, spin-polarised): 96 s to 1.9 min each on 16 vCPUs (AMD EPYC).", "HSE06 single point (10 atoms, 144 k-points, spin-polarised): 55 s on 16 vCPUs (AMD EPYC).", "Together these used 70 vCPU-minutes."]}}